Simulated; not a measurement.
{"formula": "C6H24F2N12O10P2", "space_group": "P1", "property": "orbital make-up of the electronic states", "method": {"name": "r²SCAN+rVV10, with Löwdin's projections of the states", "program": "our DFT code", "known_error": "In our tests on 61 crystals, our DFT code and VASP agreed within 0.05 eV on a centre and 1 point on a share nine times in ten, but another choice of orbitals often changes a share by 10 to 60% of itself, and typically moves a centre by 0.1 eV, or by 0.3 for an early metal's d and 0.7 for a metal's p."}, "notes": ["Our DFT code projects the states on free atoms' orbitals, made orthogonal by Löwdin's method, and our own script averages over energy, so counts and shares are approximate.", "A shell's centre is the mean energy of the middle 80% of its filled states, over all its element's atoms, and its marks are the means around their 10% and 90% points. Its count includes its share of the bonds, so a formally empty shell has one too.", "What a shell has below the lowest energy that is counted, as in the 2s bands of N, O and F, is left out, so its count can be short.", "Energies are from the valence-band top, and states are counted down to −12 eV. A shell may have gaps between its marks, so its centre is a mean and needn't be a level. Weight in a distant band can pull a mark far out, and the centre too.", "The shares of the highest filled and the lowest empty state are means over any states that are degenerate with them. Those within 0.3 eV can differ, since a flatter band nearby can outweigh that state.", "The rest of the states lies in shells that aren't named, such as most elements' outer s, or in no orbital, as between the atoms.", "The remaining notes are on the crystal's structure and ground state.", "In a crystal of molecules, the gap in r²SCAN+rVV10 was typically 35 to 45% narrower than by G₀W₀ in our tests."], "values": {"filled_shells": {"C 2p": {"electrons_per_atom": 1.8, "centre_eV": -6.09, "lower_mark_eV": -9.8, "upper_mark_eV": -3.9}, "H 1s": {"electrons_per_atom": 0.5, "centre_eV": -7.34, "lower_mark_eV": -9.9, "upper_mark_eV": -5.2}, "P 3p": {"electrons_per_atom": 1.1, "centre_eV": -4.91, "lower_mark_eV": -7.8, "upper_mark_eV": -2.0}, "O 2p": {"electrons_per_atom": 4.9, "centre_eV": -2.54, "lower_mark_eV": -6.4, "upper_mark_eV": -0.4}, "N 2p": {"electrons_per_atom": 4.1, "centre_eV": -5.0, "lower_mark_eV": -9.7, "upper_mark_eV": -0.3}, "F 2p": {"electrons_per_atom": 5.6, "centre_eV": -5.22, "lower_mark_eV": -8.1, "upper_mark_eV": -2.9}}, "shares_within_0.3_eV_of_the_valence_band_top_percent": {"N 2p": 59, "O 2p": 39, "the rest": 1}, "shares_within_0.3_eV_of_the_conduction_band_bottom_percent": {"C 2p": 52, "N 2p": 31, "O 2p": 9, "H 1s": 1, "the rest": 7}, "shares_of_the_highest_filled_state_percent": {"N 2p": 82, "O 2p": 17, "the rest": 1}, "shares_of_the_lowest_empty_state_percent": {"C 2p": 53, "N 2p": 31, "O 2p": 9, "H 1s": 1, "the rest": 7}}, "structure": {"cell": {"a": 6.689, "b": 8.329, "c": 9.143, "alpha": 101.96, "beta": 90.96, "gamma": 98.62}, "sites": [["C", "1a", 0, 0, 0], ["C", "1a", 0.0437, 0.8965, 0.3339], ["C", "1a", 0.1634, 0.1414, 0.6828], ["C", "1a", 0.2437, 0.8083, 0.9841], ["C", "1a", 0.4111, 0.9518, 0.6623], ["C", "1a", 0.7911, 0.0814, 0.3437], ["H", "1a", 0.0042, 0.3284, 0.6963], ["H", "1a", 0.0748, 0.2044, 0.3556], ["H", "1a", 0.097, 0.2446, 0.0266], ["H", "1a", 0.1264, 0.8325, 0.652], ["H", "1a", 0.1357, 0.5609, 0.9793], ["H", "1a", 0.2063, 0.7115, 0.3211], ["H", "1a", 0.2672, 0.391, 0.6936], ["H", "1a", 0.2866, 0.1123, 0.0267], ["H", "1a", 0.3226, 0.7073, 0.646], ["H", "1a", 0.3978, 0.6194, 0.9649], ["H", "1a", 0.4358, 0.4556, 0.4916], ["H", "1a", 0.4816, 0.2031, 0.6946], ["H", "1a", 0.4866, -0.0115, 0.3258], ["H", "1a", 0.5449, 0.2003, 0.3527], ["H", "1a", 0.6451, 0.824, 0.6413], ["H", "1a", 0.7203, 0.0354, 0.6718], ["H", "1a", 0.6919, 0.9172, 0.976], ["H", "1a", 0.7258, 0.832, 0.3248], ["H", "1a", 0.7724, 0.131, 1.0022], ["H", "1a", 0.8382, 0.4284, 0.0927], ["H", "1a", 0.8305, 0.3774, 0.9159], ["H", "1a", 0.8765, 0.324, 0.3468], ["H", "1a", 0.924, 0.7497, 0.9592], ["H", "1a", 0.9411, 0.6443, 0.3084], ["P", "1a", 0.5249, 0.51, 0.2786], ["P", "1a", 0.6738, 0.529, 0.7408], ["O", "1a", 0.0151, 0.0305, 0.6713], ["O", "1a", 0.1899, 0.0091, 0.3459], ["O", "1a", 0.3937, 0.9176, 0.996], ["O", "1a", 0.3993, 0.4041, 0.3794], ["O", "1a", 0.485, 0.5389, 0.6486], ["O", "1a", 0.497, 0.688, 0.3129], ["O", "1a", 0.6906, 0.638, 0.8949], ["O", "1a", 0.7109, 0.3524, 0.7336], ["O", "1a", 0.7377, 0.4726, 0.2682], ["O", "1a", 0.915, 0.3854, 0.0067], ["N", "1a", 0.0467, 0.8447, 0.9859], ["N", "1a", 0.0622, 0.7371, 0.3206], ["N", "1a", 0.1413, 0.1321, 0.0222], ["N", "1a", 0.1474, 0.302, 0.7], ["N", "1a", 0.255, 0.6468, 0.9649], ["N", "1a", 0.2738, 0.818, 0.6489], ["N", "1a", 0.3612, 0.107, 0.6819], ["N", "1a", 0.6056, 0.9382, 0.6563], ["N", "1a", 0.5952, 0.0899, 0.3413], ["N", "1a", 0.8061, 0.0154, 0.9943], ["N", "1a", 0.8447, 0.9285, 0.3324], ["N", "1a", 0.9264, 0.2173, 0.3576], ["F", "1a", 0.4151, 0.4232, 0.1223], ["F", "1a", 0.8555, 0.6092, 0.653]], "relaxed_in": "r²SCAN+rVV10", "starting_structure": "a measured one from the Crystallography Open Database"}, "ground_state": {"method": "r²SCAN+rVV10", "program": "our DFT code", "energy_above_hull_meV_per_atom": 30, "magnetic_order": "none"}, "notes_on_the_results": {"notes": ["The remaining notes are on the crystal's structure and ground state.", "Its volume ends 7% smaller and its cell's c ends 6% shorter than in the measured structure from which it began. The calculation leaves out thermal and zero-point expansion."]}, "run_times": {"this_property": ["Our DFT code, r²SCAN+rVV10 single point with density of states (56 atoms, 36 k-points, 441-point k-mesh for the density of states): 3.8 min on 16 vCPUs (AMD EPYC)."]}}